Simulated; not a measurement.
{"formula": "ScHfRu2", "space_group": "P4/mmm", "property": "orbital make-up of the electronic states", "method": {"name": "r²SCAN, with Löwdin's projections of the states", "program": "our DFT code", "known_error": "In our tests on 61 crystals, our DFT code and VASP agreed within 0.05 eV on a centre and 1 point on a share nine times in ten, but another choice of orbitals often changes a share by 10 to 60% of itself, and typically moves a centre by 0.1 eV, or by 0.3 for an early metal's d and 0.7 for a metal's p."}, "notes": ["Our DFT code projects the states on free atoms' orbitals, made orthogonal by Löwdin's method, and our own script averages over energy, so counts and shares are approximate.", "A shell's centre is the mean energy of the middle 80% of its filled states, over all its element's atoms, and its marks are the means around their 10% and 90% points. Its count includes its share of the bonds, so a formally empty shell has one too.", "Energies are from the Fermi level, and states are counted down to −12 eV, or −17 for Sc 3d and Hf 5d. A shell may have gaps between its marks, so its centre is a mean and needn't be a level. Weight in a distant band can pull a mark far out, and the centre too.", "Densities of states are of both spins, and are converged to about 5%, except beside narrow peaks and in dips. Those at the Fermi level are averaged over about 0.1 eV, so beside a steep edge they take in its tail.", "The rest of the states lies in shells that aren't named, such as most elements' outer s, or in no orbital, as between the atoms. Most metals' empty p shells aren't projected on, so their neighbours' counts and shares take in part of that weight.", "The d shell of Sc is wide enough to take in part of the neighbours' states, so its weight in the filled states and at the Fermi level can be too high.", "These states are calculated without spin–orbit coupling, which would split Hf 5d."], "values": {"filled_shells": {"Sc 3d": {"electrons_per_atom": 1.8, "centre_eV": -1.91, "lower_mark_eV": -3.6, "upper_mark_eV": -0.5}, "Hf 5d": {"electrons_per_atom": 2.9, "centre_eV": -2.31, "lower_mark_eV": -3.8, "upper_mark_eV": -0.6}, "Ru 4d": {"electrons_per_atom": 7.5, "centre_eV": -1.96, "lower_mark_eV": -3.5, "upper_mark_eV": -0.7}}, "states_at_the_fermi_level_per_eV_per_atom": 0.4, "mean_states_per_eV_per_atom_in_ranges_from_the_fermi_level": {"−1.5 to 0 eV": 1.3, "−0.3 to 0 eV": 0.58, "0 to 0.3 eV": 0.33, "0 to 1.5 eV": 0.23}, "shares_at_the_fermi_level_percent": {"Ru 4d": 33, "Hf 5d": 22, "Sc 3d": 17, "the rest": 28}, "states_at_the_fermi_level_per_eV_per_atom_of_its_element": {"Sc 3d": 0.27, "Hf 5d": 0.34, "Ru 4d": 0.27}}, "structure": {"cell": {"a": 4.538, "c": 3.207}, "sites": [["Sc", "1a", 0, 0, 0], ["Hf", "1c", 0.5, 0.5, 0], ["Ru", "2e", 0, 0.5, 0.5]], "relaxed_in": "r²SCAN", "starting_structure": "a calculated one from the Open Quantum Materials Database"}, "ground_state": {"method": "r²SCAN", "program": "our DFT code", "energy_above_hull_meV_per_atom": 0, "magnetic_order": "none"}, "notes_on_the_results": {"notes": ["Within 1.5 eV of the Fermi level the density of states, per eV and atom and averaged over about 0.1 eV, is highest (2.03) at −1.10 eV. Within 1.5 eV of the Fermi level it is lowest (0.14) at +1.05 eV."]}, "run_times": {"this_property": ["Our DFT code, r²SCAN single point with density of states (4 atoms, 704 k-points, 4,500-point k-mesh for the density of states): 52 s on 4 vCPUs (Intel Xeon)."]}}